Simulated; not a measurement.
{"formula": "WP2", "space_group": "C2/m", "property": "Bader charges", "method": {"name": "r²SCAN, with Bader's analysis of the density", "program": "our DFT code", "known_error": "In our tests on over 100 crystals, our DFT code's and VASP's mean charges of an element differed by 0.01 e in the median, and by about 0.3 e at most, in perchlorates, where our DFT code's match a calculation with all the electrons."}, "notes": ["Sites are numbered by element in the order of the structure's list, and are given only where an element's atoms differ by 0.05 e or more.", "A Bader charge is not an oxidation state: in a salt it's usually smaller, and in an alloy it also counts how the atoms share the space.", "Our own script averages the atoms' charges, and gives any maximum of the density on a bond between two like atoms of a non-metal or metalloid to those atoms.", "Electrons between the atoms, as in an electride, count as an atom's unless the density has a maximum there.", "The values leave out spin–orbit coupling.", "The remaining notes are on the crystal's structure and ground state.", "A real form can lie above another if it is made at high pressure or temperature. DFT can also misrank two forms, as r²SCAN puts rutile above anatase, and hcp Co above bcc."], "structure": {"cell": {"a": 8.483, "b": 3.19, "c": 7.476, "beta": 119.28}, "sites": [["W", "4i", 0.158, 0, 0.2067], ["P", "4i", 0.1385, 0, 0.5252], ["P", "4i", 0.4, 0, 0.0991]], "relaxed_in": "r²SCAN", "starting_structure": "a measured one from the Crystallography Open Database"}, "values": {"mean_charges_e": {"W": 1.04, "P": -0.52}, "charges_of_unlike_sites_e": {"P1": -0.4, "P2": -0.64}, "mean_basin_volumes_Å3": {"W": 13.1, "P": 15.5}}, "ground_state": {"method": "r²SCAN", "program": "our DFT code", "energy_above_hull_meV_per_atom": 36, "magnetic_order": "none"}, "notes_on_the_results": {"notes": ["The remaining notes are on the crystal's structure and ground state.", "The crystal lies 36 meV per atom above another structure of this formula, one from our own calculations in space group P-6m2."]}, "run_times": {"this_property": ["Our DFT code, r²SCAN single point with Bader charges (6 atoms, 1,080 k-points): 21 s on 4 vCPUs (AMD EPYC)."]}}